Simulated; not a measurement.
{"subject": "InP with F on 3.12% of the P sites (6.1×10²⁰ cm⁻³)", "series": ["Dopants on 3.12% of the P sites of InP (6.1×10²⁰ cm⁻³)", "F on P in InP"], "host": {"name": "InP", "space_group": "F-43m", "conventional_vectors_ang": {"a": [5.886, 0.0, 0.0], "b": [0.0, 5.886, 0.0], "c": [0.0, 0.0, 5.886]}, "about": "Its lattice was relaxed beforehand in our DFT code, with r²SCAN+rVV10.", "conduction_edge_at": "Γ", "valence_edge_at": "Γ"}, "cell": {"about": "One neutral dopant in a periodic cell with the undoped lattice, so the dopants form an ordered array, all of them substitutional, with no pairs, clusters or compensating defects. It doesn't show whether so much can be dissolved, or how much of it would be active in a real sample. In particular, one neutral dopant can't form a negative DX centre by taking another's electron.", "formula": "In32P31F", "nearest_dopants_apart_ang": 11.8, "vectors_ang": [[11.771, 0.0, 0.0], [0.0, 11.771, 0.0], [0.0, 0.0, 11.771]]}, "structure": {"method": "r²SCAN in VASP 6.6.1 (our patched build), on a k-mesh of 3×3×3, through Γ, with our own optimiser. PBEsol first relaxed 6 starts with no symmetry in a cell of 64 atoms: the dopant on its site, with its neighbours moved out or in, with a bond broken in either of two ways, and shaken. r²SCAN then relaxed the lowest few there, each with the symmetry that it nearly had, and the best once more with no symmetry and a bond stretched. That search was repeated in a cell of 32 atoms, where free electrons cost more, and its best form, if new, was tried too. A form with less symmetry is taken only if it's lower by about 0.03 eV. In r²SCAN, a dopant whose valence differs from the replaced atom's began with a moment, and unless one is given lost it, or was lower without it. A hybrid's own relaxation, which wasn't run, might trap a carrier that this leaves free.", "known_error": "The search can miss a lower form for a dopant with two or more spare electrons. ", "site": "P site, beside 4 In", "point_group": "mm2", "keeps_the_site's_symmetry": false, "dopant's_move_ang": 1.21, "bonds_ang": ["In 2.201", "In 2.201", "In 3.097", "In 3.097"], "the_replaced_atom's_bonds_ang": ["In 2.549", "In 2.549", "In 2.549", "In 2.549"], "atoms_near_the_dopant_ang": ["F 0.000 0.000 0.000", "In -1.516 0.495 1.516", "In 1.516 0.495 -1.516", "In -1.094 -2.683 -1.093", "In 1.094 -2.683 1.094", "P -0.038 1.799 -2.989", "P -2.989 1.799 -0.038", "P 0.038 1.799 2.990", "P 2.990 1.799 0.038", "In -1.478 3.266 -1.478", "In 1.478 3.266 1.478", "P 2.755 -1.310 2.755", "P -2.755 -1.310 -2.755"], "other_forms": [{"energy_over_it_eV": 0.0, "site": "P site, beside 4 In", "point_group": "m", "keeps_the_site's_symmetry": false, "dopant's_move_ang": 1.2, "bonds_ang": ["In 2.202", "In 2.202", "In 3.055", "In 3.126"]}, {"energy_over_it_eV": 0.33, "site": "P site, beside 4 In", "point_group": "3m", "keeps_the_site's_symmetry": false, "dopant's_move_ang": 1.06, "bonds_ang": ["In 2.347", "In 2.347", "In 2.347", "In 3.148"]}, {"energy_over_it_eV": 0.69, "site": "P site, beside 4 In", "point_group": "-43m", "keeps_the_site's_symmetry": true, "dopant's_move_ang": 0.0, "bonds_ang": ["In 2.427", "In 2.427", "In 2.427", "In 2.427"]}], "notes": ["Another site or form lies close, and the other methods might prefer it."]}, "lattice_strain": {"method": "r²SCAN in VASP 6.6.1 (our patched build): the doped cell's stress, less the undoped cell's and corrected for the plane waves' cutoff and the forces left on its atoms, over the host's stiffness. This is the strain that would free the cell, to first order, averaged over the dopant's orientations. It includes the free carriers' own effect. The bands below are at the undoped lattice, and the gap's further change is the undoped host's under this strain, in r²SCAN.", "known_error": "Against measured lattices, for 17 dopants in Si, Ge, diamond, GaAs, GaSb and two oxides, the median error in the strain over the dopants' density was 0.25 Å³, or 9%, with every sign right, which passed our check. In those oxides, Nb's in SrTiO₃ was 1% too large, and Sn's in In₂O₃ 37% too small. It has no layered host.", "mean_linear_strain_percent": -0.237, "linear_strain_over_the_dopants'_density_ang3": -3.86, "gap's_further_change_eV": 0.041}, "bands": {"method": "Each method is a self-consistent run in VASP 6.6.1 (our patched build) on the structure above, with a Gaussian smearing of 0.08 eV and no spin–orbit coupling. Our own script unfolds its orbitals by projecting them on the host's Bloch states. A doped cell's band edge is where most of the weight of the host's edge state has gone, so the dopant's own states may lie in the gap beyond it. Where the dopant splits degenerate states, an edge or valley is the mean of those that fold onto one k-point of the cell. Changes are from the same cell with no dopant, and an edge's own shift is against the mean potential at the cores of the host's atoms beyond the dopant's neighbours. A share on an atom is that of the weight within all the atoms' spheres. Carriers count as free where over half of their orbital (or 35%, if that gives a whole number of them) lies on the host's few states nearest the edge, or nearly all on its nearest dozen, and the edge itself holds some. Two filled orbitals that share one such state evenly count as one. The plane waves reach 430 eV, with the PAW files F, In_d_GW and P_GW.", "known_error": "Which of a dopant's carriers are bound, and its own levels, weren't checked against measurements, and one dopant in a cell can't be a mixture of charge states. Mo on 6.25% of In₂O₃'s In sites has no free electrons here in HSE06, though measured Mo-doped films have 2 to 5×10²⁰ cm⁻³. In our tests on F in ZnO and Al in Si, a cutoff of 620 eV with finer grids moved the meta-GGAs' change of gap, Fermi level and mass by at most 1%. For Al in 54 atoms of Si, a finer k-mesh moved HSE06's by 3%, 1% and under 1%. The array's shape matters. For 147 dopants in two shapes of cell, scaled to one concentration, r²SCAN's change of gap differed by a median of 0.012 eV (28% of it), and for one in ten by over 0.04 eV, or more than its own size. ", "HSE06, a screened hybrid": {"k_mesh": "2×2×2, shifted off Γ", "spin": "It was run without spin.", "outcome": "It gives no free carriers.", "undoped_gap_eV": 1.397, "gap_change_eV": 0.231, "conduction_edge": {"shift_eV": 0.168, "weight_kept_percent": 82, "on_the_dopant_percent": 0.1, "split_between": [{"shift_eV": -1.989, "weight_percent": 9}, {"shift_eV": 0.168, "weight_percent": 82}]}, "valence_edge": {"shift_eV": -0.063, "weight_kept_percent": 88, "on_the_dopant_percent": 0.3, "split_between": [{"shift_eV": -0.102, "weight_percent": 58}, {"shift_eV": 0.013, "weight_percent": 30}]}, "gap_between_the_cell's_filled_and_empty_bands_at_the_k_points_run_eV": 1.552, "notes": ["The cell's own gap is narrower than that between these edges, since other states lie between them."]}, "r²SCAN, a meta-GGA": {"k_mesh": "3×3×3, through Γ", "spin": "It was run without spin.", "outcome": "It gives no free carriers.", "gap_change_eV": 0.231, "conduction_edge": {"shift_eV": 0.165, "weight_kept_percent": 80, "on_the_dopant_percent": 0.2, "split_between": [{"shift_eV": -1.703, "weight_percent": 10}, {"shift_eV": 0.165, "weight_percent": 80}]}, "valence_edge": {"shift_eV": -0.066, "weight_kept_percent": 88, "on_the_dopant_percent": 0.3, "split_between": [{"shift_eV": -0.099, "weight_percent": 58}, {"shift_eV": 0.0, "weight_percent": 30}]}, "gap_between_the_cell's_filled_and_empty_bands_at_the_k_points_run_eV": 1.249, "notes": ["The cell's own gap is narrower than that between these edges, since other states lie between them."]}, "TASK, a meta-GGA made for band gaps": {"k_mesh": "3×3×3, through Γ", "spin": "It was run without spin.", "outcome": "It gives no free carriers.", "gap_change_eV": 0.166, "conduction_edge": {"shift_eV": 0.108, "weight_kept_percent": 84, "on_the_dopant_percent": 0.1}, "valence_edge": {"shift_eV": -0.058, "weight_kept_percent": 88, "on_the_dopant_percent": 0.3, "split_between": [{"shift_eV": -0.103, "weight_percent": 58}, {"shift_eV": 0.031, "weight_percent": 29}]}, "gap_between_the_cell's_filled_and_empty_bands_at_the_k_points_run_eV": 1.783, "conduction_band_at_the_level_that_one_electron_for_each_dopant_would_reach": {"slope_over_the_undoped_band's": 1.01, "at_each_pair_of_k_points": [0.94, 1.01, 1.04], "with_only_the_seven_nearest_put_down_to_the_array": 1.0, "with_the_array's_own_slowing": 0.86, "weight_kept_percent": 84, "on_the_dopant_percent": 0.5, "mostly_in_its_shell": "p", "on_the_replaced_atom_when_undoped_percent": 1.4}, "notes": ["The cell's own gap is narrower than that between these edges, since other states lie between them."]}, "LAK, a meta-GGA made for gaps and bonding": {"k_mesh": "3×3×3, through Γ", "spin": "It was run without spin.", "outcome": "It gives no free carriers.", "gap_change_eV": 0.174, "conduction_edge": {"shift_eV": 0.121, "weight_kept_percent": 81, "on_the_dopant_percent": 0.1, "split_between": [{"shift_eV": -2.081, "weight_percent": 7}, {"shift_eV": 0.121, "weight_percent": 81}]}, "valence_edge": {"shift_eV": -0.053, "weight_kept_percent": 88, "on_the_dopant_percent": 0.4, "split_between": [{"shift_eV": -0.091, "weight_percent": 58}, {"shift_eV": 0.024, "weight_percent": 29}]}, "gap_between_the_cell's_filled_and_empty_bands_at_the_k_points_run_eV": 1.702, "notes": ["The cell's own gap is narrower than that between these edges, since other states lie between them."]}, "agreement": "The methods agree on the number of free carriers. At the undoped lattice the gap widens in HSE06, r²SCAN, TASK and LAK."}, "run_times": ["PBEsol relaxation of a doped cell in VASP, 6 runs (64 atoms): 151 to 580 s each on 16 vCPUs (AMD EPYC, Intel Xeon).", "r²SCAN relaxation of a doped cell in VASP, 9 runs (32 to 64 atoms): 521 to 4,426 s each on 32 vCPUs (AMD EPYC, Intel Xeon).", "PBEsol relaxation of a doped cell in VASP, 6 runs (32 atoms): 98 to 370 s each on 8 vCPUs (AMD EPYC, Intel Xeon).", "r²SCAN relaxation of a doped cell in VASP, 5 runs (32 atoms): 392 to 1,733 s each on 16 vCPUs (AMD EPYC, Intel Xeon).", "r²SCAN bands of the doped cell in VASP (64 atoms): 914 s on 32 vCPUs (Intel Xeon).", "r²SCAN bands of the undoped cell in VASP (64 atoms): 728 s on 32 vCPUs (AMD EPYC).", "TASK bands of the doped cell in VASP (64 atoms): 1,158 s on 32 vCPUs (AMD EPYC).", "TASK bands of the undoped cell in VASP (64 atoms): 919 s on 32 vCPUs (Intel Xeon).", "LAK bands of the doped cell in VASP (64 atoms): 1,162 s on 32 vCPUs (AMD EPYC).", "LAK bands of the undoped cell in VASP (64 atoms): 964 s on 32 vCPUs (AMD EPYC).", "HSE06 bands of the doped cell in VASP (64 atoms): 11,137 s on 32 vCPUs (AMD EPYC).", "HSE06 bands of the undoped cell in VASP (64 atoms): 7,069 s on 32 vCPUs (AMD EPYC).", "r²SCAN stress of the doped cell in VASP (64 atoms): 1,295 s on 32 vCPUs (Intel Xeon).", "r²SCAN stress of the undoped cell in VASP (64 atoms): 558 s on 32 vCPUs (AMD EPYC)."]}